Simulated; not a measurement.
{"title": "A matched pair for the selective deposition of HfO₂: HfCl₄, with SiMe₂(NMe₂)₂ as the inhibitor, on oxidised Mo and on SiO₂", "precursor": "HfCl₄ [hafnium tetrachloride]", "inhibitor": "SiMe₂(NMe₂)₂ [bis(dimethylamino)dimethylsilane]", "co-reactant": "H₂O [water]", "series": ["Selective deposition: HfCl₄ [hafnium tetrachloride], after SiMe₂(NMe₂)₂ [bis(dimethylamino)dimethylsilane], on two surfaces. The first is each member in turn, and the second is amorphous SiO₂ with 4.1 OH per nm²", "Selective deposition: HfCl₄ [hafnium tetrachloride], after each inhibitor, on two surfaces. The first is amorphous MoO₃ with 4.1 OH per nm² (a model of molybdenum's native oxide), and the second is amorphous SiO₂ with 4.1 OH per nm²"], "method": "Plane-wave PAW DFT, on periodic slabs. Learned potentials quenched any glass and proposed the poses and paths, and r²SCAN+rVV10 refined the lowest, so it gives the structures, bond lengths and charges. The other functionals' energies are single points on those structures, with hybrids only where the slab has a gap. A lower pose or path may exist, and only a few sorts of first reaction were searched. On a layer those were up to three sorts at what is left of the surface, and one attack on the inhibitor.", "known_errors": "Such calculations failed our test of whether they predict a measured selectivity. A kinetic rule, which we fixed beforehand, turned their energies into a call of growth on one surface, on the other, or with no selectivity. It was right for 22 of 50 published cases (44%), where always saying “no selectivity” is right for 25. Of the 25 selective cases it got 6 and had 3 backwards, and it called 9 of the other 25 selective. Where all the functionals agreed it was right for 19 of 38. On 24 further cases it got 11, as does that same guess. This tests the slabs, the energies and that rule together, and says nothing of any one energy's accuracy. The simpler comparisons of rates that are given here weren't tested themselves, and neither they nor the methods' agreement should be read as a forecast of whether or where a film grows. Each surface is one small, ideal patch, which is taken to stay as it is. A rate is that of the most reactive site that was found, however scarce, so a face with few such sites can seem as reactive as one with many. Steps, grain boundaries, dirt, later reactions, the precursor's decomposition in the gas and the growth of nuclei are left out, so a ratio of first steps' rates isn't a film's selectivity. This method's transition states missed our check against measurements: r²SCAN+rVV10 put 18 of 19, mostly of small molecules on silicon and metals, lower against the gas than experiments do, and was off by 0.38 eV on average (76% of their mean size, or 3.7 decades in a rate at 250 °C), and rev-vdW-DF2 by 0.30 eV (59%). A second check judged r²SCAN+rVV10's mean errors by pass marks that we fixed beforehand. Its measurements are mostly of small molecules, and its desorptions mostly of weakly bound ones, near 200 K. The 55 free-energy barriers to desorption from metals were 22% off, mostly too high, which passes, but is no better than guessing one value for all (rev-vdW-DF2 was 30% off, mostly too low, and misses). Without Au and Ag r²SCAN+rVV10's error is 32%, which would miss. The 31 on bare oxides and graphite were 18% off, which passes (rev-vdW-DF2 was 29% off, and misses). The 20 prefactors of desorption were 1.5 decades off, mostly too high, which only just passes, but is no better than guessing one value for all. The 16 free-energy barriers to a first reaction on metals were 26% off, mostly too low, which misses (rev-vdW-DF2 was 26% off, mostly too low, and misses). The 14 free-energy barriers to a layer's decomposition on metals were 51% off, mostly too high, which misses, and is no better than guessing one value for all (rev-vdW-DF2 was 50% off, and misses). The worst was four times too high, in a perfect layer that left its fragments no free site, and 3 more layers gave no value. The 10 chances that a precursor reacts at a collision were 4.2 decades off, too high in 8, which misses, and is no better than guessing one value for all (rev-vdW-DF2 was 4.0 decades off, too high in 8, and misses). About half of those references are our estimates from the dose that saturates a face, whereas the calculation is for its best site. The 12 chances that H₂ or CH₄ reacts at a collision with a metal were 1.6 decades off, too high in 12, which passes (rev-vdW-DF2 was 1.0 decades off, too high in 10, and passes). The 43 full layers' densities were 27% off, which misses. On metals the outcome was right for 42 of 43 molecules that react on heating, and 18 of 27 that leave whole, which misses. Another 5 of its slowest cases hadn't ended. No rate was checked for a precursor of Mo, Ru or Hf, on a native oxide, or for any precursor on a layer. The SiO₂ slab isn't in its lowest form. The values here count from the slab as it was prepared, unless they say otherwise.", "definitions": "Energies are electronic ones, in eV, with no zero-point term. A binding energy, a top and a reaction energy count from the surface and the molecule apart, and are negative where they lie lower. A reaction's top is its highest saddle, or what stands in for one, and its products may lie higher still. Its barrier is that top above the whole molecule's bound state, as it's given. No barrier was searched between that state and the gas or a path's start, so the desorption barrier is taken as the binding's size. A reaction's values are those of the site where its path was followed, and its product may lie lower at another. A table of the fastest reaction's rates takes each method's own fastest at each temperature. But on a layer each reaction's way in from the gas was followed too, and gives the top where it's the harder step. A layer's loss counts from the intact layer, with any co-reactant apart. It's that of one of the better-held molecules, so a weaker one may go sooner, and the last ones later. A method that has no value for it is given r²SCAN+rVV10's in the fates. Those and the uptakes are a freshly dosed layer's, before any co-reactant. A star marks what is bound to the surface, and ·H a molecule or ligand that has taken up a hydrogen.", "rates": {"about": "Rates are by transition-state theory, from each named method's energies on r²SCAN+rVV10's structures, with a value for each temperature. The spread is the range of the methods' logarithms. rev-vdW-DF2 and optB88-vdW are close kin, so their agreement shows little. Gases are ideal, with their translation, rigid rotation, symmetry number and spin. Calculated vibrations are r²SCAN+rVV10's harmonic ones, of the whole molecule and of the surface's light atoms that it engages. A small imaginary one counts as real, and any under 50 cm⁻¹ is raised to that. Vibrations from the clean face are r²SCAN+rVV10's harmonic ones for the same sort of state without the inhibitor, so they leave out any entropy that crowding takes. Estimated vibrations come from a rule of ours, which turns a gas's rigid motions into soft vibrations and is fitted to calculated ones, so their prefactors are only typical ones. On 919 calculated states, most of them outside that fit, it misses the free energy's thermal part by 12% on average (about 13-fold in a rate at 280 °C), and by far more with bulky ligands, so it's shifted to match a like calculated state where there is one. Every site is taken to cover 0.2 nm², to match the calculated one, to ignore its neighbours and to trap each molecule that strikes it while it's empty. Desorption follows from that by detailed balance. “At once” marks a constant over kT/h, about 10¹³ s⁻¹, where this theory fails and no spread is given. A reaction's rate is how fast an unreacted site is converted for good, if that were its only reaction. A product can fall back until its by-product leaves, or until a further step uses it up, which is assumed to take a second. Only the time that a site spends unreacted is counted, so a rate can exceed that step's. A reaction with no barrier, whose product lies below the bound molecule, is taken straight from the gas, with no wait as that molecule, so its rate is an upper limit. A layer's group that leaves as a molecule counts as lost only once it's in the gas. The rate includes the wait for a molecule, so it can't exceed the collisions, and methods that all reach that limit may still differ on the barrier. Tunnelling, other conformers and a weakly bound molecule's free gliding are left out, so the spread isn't the whole error. These are single steps on an ideal face, and not rates of growth.", "celsius": [150, 250, 350], "pressures_Pa": {"precursor": 10, "inhibitor": 100, "co-reactant": 100}}, "surfaces": {"oxidised Mo": {"is": "amorphous MoO₃ with 4.1 OH per nm² (a model of molybdenum's native oxide)", "note": "This is one patch of 1.5 nm² of one glass, whose sites differ from each other and from other patches'. It has a hollow about 5 Å deep. All of its Mo is Mo(VI), where a real native oxide has lower oxides and the metal beneath it, which can take or give electrons.", "slab's_band_edges_from_the_vacuum_eV": {"r²SCAN+rVV10": {"highest_filled": -8.36, "lowest_empty": -6.07}, "HSE06-D3(BJ)": {"highest_filled": -9.15, "lowest_empty": -5.84}}}, "SiO₂": {"is": "amorphous SiO₂ with 4.1 OH per nm²", "note": "This is one patch of 1.5 nm² of one glass, whose sites differ from each other and from other patches'. It has strained small rings, and hollows about 5 Å deep.", "slab's_band_edges_from_the_vacuum_eV": {"r²SCAN+rVV10": {"highest_filled": -8.15, "lowest_empty": -1.93}, "HSE06-D3(BJ)": {"highest_filled": -9.09, "lowest_empty": -1.75}}}}, "precursor_on_the_clean_surfaces": {"oxidised Mo": {"cell": "1.46 nm², 105 atoms before the gas, 1×1 k-points and 540 eV", "doubts": ["Some of these results are doubtful; see the notes after them."], "whole_molecule": {"held_by": "2 bonds between its Hf and the face's O, 1 bond between its Cl and the face's Mo and 2 hydrogen bonds between its Cl and the face's H", "shortest_distances_Å": {"its Hf to the face's O": 2.16, "its Cl to the face's Mo": 2.8, "its Cl to the face's H": 2.08}, "its_most_stretched_bond": "Hf–Cl, by 14%", "bader_charge_of_the_bound_molecule_e": 0.04, "binding_energy_eV": {"r²SCAN+rVV10": -1.42, "rev-vdW-DF2": -1.02, "optB88-vdW": -1.31, "HSE06-D3(BJ)": -1.11, "ωB97M-V": -1.25, "spread": "0.40 eV (28%)"}, "vibrations": "calculated", "desorption": {"log10_prefactor_per_second_at_250_C": 17.4, "log10_rate_constant_per_second": {"r²SCAN+rVV10": [1.6, 4.7, 6.7], "rev-vdW-DF2": [6.3, 8.4, 9.9], "optB88-vdW": [2.9, 5.7, 7.6], "HSE06-D3(BJ)": [5.3, 7.7, 9.2], "ωB97M-V": [3.6, 6.3, 8.1], "spread": [4.7, 3.7, 3.2]}}}, "fastest_reaction_by_r²SCAN+rVV10_at_250_C": {"equation": "O–H* + HfCl₄ → O–HfCl₃* + HCl", "sort": "exchange of its Cl with the face's O–H", "lengths_at_its_top_Å": {"O–H, parting": 1.4, "H–Cl, forming": 1.42, "Hf–O, forming": 2.15}, "desorption_barrier_of_the_by_product_eV": {"r²SCAN+rVV10": 0.61, "rev-vdW-DF2": 0.5, "optB88-vdW": 0.6, "HSE06-D3(BJ)": 0.55, "ωB97M-V": 0.54, "spread": "0.11 eV (18%)"}, "vibrations": "calculated", "log10_prefactor_per_second_at_250_C": 12.7}, "other_reactions": [{"equation": "HfCl₄ → HfCl₃* + Cl*", "doubts": ["Some of these results are doubtful; see the notes after them."], "r²SCAN+rVV10": {"reaction_energy_eV": -1.01}, "notes_on_the_results": {"doubts": ["Its top is a constrained structure, and no saddle.", "At 250 °C its product mostly falls back."]}}], "notes_on_the_results": {"doubts": ["The face has rearranged under the bound molecule, in that 1 of its Mo–O and 1 of its O–H bonds parted. The binding includes that, and no barrier to it was searched for.", "D3's coefficients for Mo switch near these structures, by a step of about 0.18 eV for each such atom, so HSE06-D3(BJ)'s values are less sure."]}}, "SiO₂": {"cell": "1.45 nm², 101 atoms before the gas, 1×1 k-points and 540 eV", "whole_molecule": {"held_by": "2 bonds between its Hf and the face's O and 2 hydrogen bonds between its Cl and the face's H", "shortest_distances_Å": {"its Hf to the face's O": 2.32, "its Cl to the face's H": 2.36}, "its_most_stretched_bond": "Hf–Cl, by 6%", "bader_charge_of_the_bound_molecule_e": -0.04, "binding_energy_eV": {"r²SCAN+rVV10": -1.32, "rev-vdW-DF2": -1.03, "optB88-vdW": -1.28, "HSE06-D3(BJ)": -1.36, "ωB97M-V": -1.44, "spread": "0.41 eV (31%)"}, "vibrations": "calculated", "desorption": {"log10_prefactor_per_second_at_250_C": 17.4, "log10_rate_constant_per_second": {"r²SCAN+rVV10": [3.0, 5.7, 7.6], "rev-vdW-DF2": [6.4, 8.5, 9.9], "optB88-vdW": [3.5, 6.2, 8.0], "HSE06-D3(BJ)": [2.5, 5.4, 7.3], "ωB97M-V": [1.6, 4.6, 6.7], "spread": [4.8, 3.9, 3.2]}}}, "fastest_reaction_by_r²SCAN+rVV10_at_250_C": {"equation": "O–H* + HfCl₄ → O–HfCl₃* + HCl", "sort": "exchange of its Cl with the face's O–H", "lengths_at_its_top_Å": {"O–H, parting": 1.39, "H–Cl, forming": 1.43, "Hf–O, forming": 2.1}, "desorption_barrier_of_the_by_product_eV": {"r²SCAN+rVV10": 0.5, "rev-vdW-DF2": 0.4, "optB88-vdW": 0.49, "HSE06-D3(BJ)": 0.43, "ωB97M-V": 0.49, "spread": "0.10 eV (20%)"}, "vibrations": "calculated", "log10_prefactor_per_second_at_250_C": 12.5}}}, "inhibitor_on_the_clean_surfaces": {"oxidised Mo": {"cell": "1.46 nm², 105 atoms before the gas, 1×1 k-points and 540 eV", "doubts": ["Some of these results are doubtful; see the notes after them."], "whole_molecule": {"held_by": "its charge, as an ion, with no bond or hydrogen bond, going by distances", "shortest_distances_Å": {"its H to the face's O": 2.29}, "its_most_stretched_bond": "Si–N, by 3%", "bader_charge_of_the_bound_molecule_e": 0.96, "binding_energy_eV": {"r²SCAN+rVV10": -1.33, "rev-vdW-DF2": -1.08, "optB88-vdW": -1.41, "HSE06-D3(BJ)": -1.41, "spread": "0.33 eV (25%)"}, "vibrations": "calculated", "desorption": {"log10_prefactor_per_second_at_250_C": 17.6, "log10_rate_constant_per_second": {"r²SCAN+rVV10": [3.1, 5.9, 7.8], "rev-vdW-DF2": [6.1, 8.3, 9.8], "optB88-vdW": [2.2, 5.1, 7.1], "HSE06-D3(BJ)": [2.2, 5.2, 7.2], "spread": [3.9, 3.2, 2.7]}}}, "fastest_reaction_by_r²SCAN+rVV10_at_250_C": {"equation": "SiMe₂(NMe₂)₂ → SiC₆H₁₈N₂(H)*, with what it took from the face in brackets", "doubts": ["Some of these results are doubtful; see the notes after them."], "sort": "a reaction in which the face's O–H bond parts", "bader_charge_of_the_gas's_atoms_at_its_end_e": 0.42, "reaction_energy_eV": {"r²SCAN+rVV10": -1.71, "rev-vdW-DF2": -1.62, "optB88-vdW": -1.83, "HSE06-D3(BJ)": -1.71, "ωB97M-V": -1.52, "spread": "0.31 eV (18%)"}, "vibrations": "calculated", "notes_on_the_results": {"doubts": ["No barrier was found on the path to its product. By r²SCAN+rVV10 at 250 °C its product mostly falls back, so its rate rests on the assumed further step, and would be higher if that is quicker."]}}, "other_reactions": [{"equation": "O–H* + SiMe₂(NMe₂)₂ → O–SiMe₂(NMe₂)* + HNMe₂", "notes_on_the_results": {"doubts": ["No path was found."]}}, {"equation": "SiMe₂(NMe₂)₂ → SiMe₂(NMe₂)* + NMe₂*", "r²SCAN+rVV10": {"reaction_energy_eV": -1.52}}], "notes_on_the_results": {"doubts": ["In r²SCAN+rVV10 both the bound molecule and the face have gained spin, so an electron has probably moved between them, and the binding includes that.", "The bound molecule is an ion, with a Bader charge of +1.0 e and no bond to the face.", "D3's coefficients for Mo switch near these structures, by a step of about 0.17 eV for each such atom, so HSE06-D3(BJ)'s values are less sure."]}}, "SiO₂": {"cell": "1.45 nm², 101 atoms before the gas, 1×1 k-points and 540 eV", "whole_molecule": {"held_by": "2 hydrogen bonds between its N and the face's H", "shortest_distances_Å": {"its N to the face's H": 1.6}, "bader_charge_of_the_bound_molecule_e": 0.17, "binding_energy_eV": {"r²SCAN+rVV10": -1.3, "rev-vdW-DF2": -1.23, "optB88-vdW": -1.45, "HSE06-D3(BJ)": -1.28, "ωB97M-V": -1.21, "spread": "0.24 eV (18%)"}, "vibrations": "calculated", "desorption": {"log10_prefactor_per_second_at_250_C": 20.2, "log10_rate_constant_per_second": {"r²SCAN+rVV10": [5.7, 8.5, 10.3], "rev-vdW-DF2": [6.5, 9.1, 10.9], "optB88-vdW": [3.9, 7.0, 9.1], "HSE06-D3(BJ)": [5.9, 8.6, 10.4], "ωB97M-V": [6.7, 9.3, 11.0], "spread": [2.8, 2.3, 1.9]}}}, "fastest_reaction_by_r²SCAN+rVV10_at_250_C": {"equation": "O–H* + SiMe₂(NMe₂)₂ → O–SiMe₂(NMe₂)* + HNMe₂", "sort": "exchange of its NMe₂ with the face's O–H", "lengths_at_its_top_Å": {"O–H, parting": 1.95, "H–N, forming": 1.02, "Si–O, forming": 2.2}, "desorption_barrier_of_the_by_product_eV": {"r²SCAN+rVV10": 0.41, "rev-vdW-DF2": 0.37, "optB88-vdW": 0.54, "HSE06-D3(BJ)": 0.41, "ωB97M-V": 0.45, "spread": "0.17 eV (41%)"}, "vibrations": "calculated", "log10_prefactor_per_second_at_250_C": 11.3}}}, "inhibitor_layers": {"oxidised Mo": {"form": "a layer of SiC₄H₁₂N from SiMe₂(NMe₂)₂, held by Si–O bonds, in place of some of the face's H (SiMe₂(NMe₂)₂ + H* → SiC₄H₁₂N* + C₂H₇N)", "doubts": ["Some of these results are doubtful; see the notes after them."], "molecules_in_the_cell": 3, "molecules_per_nm2": 2.0, "height_Å": 3.6, "bonds_to_the_face": {"Si–O": {"for_each_molecule": 1.0, "mean_Å": 1.69}}, "share_of_the_face_hidden_from_above": 0.78, "widest_opening_from_above_Å": 3.0, "widest_opening_with_one_missing_Å": 5.5, "face's_protons_left_in_the_cell": {"O–H": 3}, "energy_of_adding_the_first_eV": {"r²SCAN+rVV10": -1.38, "rev-vdW-DF2": -1.3, "optB88-vdW": -1.52, "HSE06-D3(BJ)": -1.3, "spread": "0.22 eV (16%)"}, "loss_by_heat": {"equation": "C₄H₁₂NOSi* + H* → C₄H₁₃NOSi", "doubts": ["Some of these results are doubtful; see the notes after them."], "reaction_energy_with_the_by_product_in_the_gas_eV": {"r²SCAN+rVV10": 2.06, "rev-vdW-DF2": 1.9, "optB88-vdW": 2.2, "HSE06-D3(BJ)": 2.02, "spread": "0.30 eV (15%)"}, "vibrations": "calculated", "log10_rate_per_molecule_per_second": {"r²SCAN+rVV10": [-5.4, -1.7, 0.7], "rev-vdW-DF2": [-4.6, -1.2, 1.2], "optB88-vdW": [-6.5, -1.8, 0.9], "HSE06-D3(BJ)": [-7.2, -3.3, -0.6], "spread": [2.6, 2.1, 1.8]}, "notes_on_the_results": {"doubts": ["D3's coefficients for Mo switch near these structures, by a step of about 0.17 eV for each such atom, so HSE06-D3(BJ)'s values are less sure.", "The layer is crowded, in that its weakest molecule gains 0.3 eV less than a lone one in r²SCAN+rVV10. Any one molecule's loss can relieve that, so a fast loss may only thin the layer."]}}, "loss_by_H₂O": {"equation": "C₄H₁₂NSi* + H₂O → C₄H₁₃NOSi + H*", "doubts": ["An estimate of a top's vibrations is raised by 0.18 eV at 500 K, which is the median excess of the calculated ones in like losses.", "Some of these results are doubtful; see the notes after them."], "reaction_energy_with_the_by_product_in_the_gas_eV": {"r²SCAN+rVV10": 0.89, "rev-vdW-DF2": 0.84, "optB88-vdW": 1.09, "HSE06-D3(BJ)": 1.03, "spread": "0.25 eV (28%)"}, "vibrations": "calculated and estimated", "log10_rate_per_molecule_per_second": {"r²SCAN+rVV10": [-2.2, -0.3, 1.0], "rev-vdW-DF2": [-1.6, 0.2, 1.4], "optB88-vdW": [-4.6, -2.3, -0.7], "HSE06-D3(BJ)": [-3.9, -1.7, -0.2], "spread": [3.0, 2.5, 2.1]}, "notes_on_the_results": {"doubts": ["A constrained structure stands in for its transition state, so its rate is rough.", "D3's coefficients for Mo switch near these structures, by a step of about 0.17 eV for each such atom, so HSE06-D3(BJ)'s values are less sure.", "The layer is crowded, in that its weakest molecule gains 0.3 eV less than a lone one in r²SCAN+rVV10. Any one molecule's loss can relieve that, so a fast loss may only thin the layer."]}}, "notes_on_the_results": {"doubts": ["No path was found to this form, so the layer may not form.", "D3's coefficients for Mo switch near these structures, by a step of about 0.17 eV for each such atom, so HSE06-D3(BJ)'s values are less sure."]}}, "SiO₂": {"form": "a layer of SiC₄H₁₂N from SiMe₂(NMe₂)₂, held by Si–O bonds, in place of some of the face's H (SiMe₂(NMe₂)₂ + H* → SiC₄H₁₂N* + C₂H₇N)", "molecules_in_the_cell": 3, "molecules_per_nm2": 2.1, "height_Å": 3.8, "bonds_to_the_face": {"Si–O": {"for_each_molecule": 1.0, "mean_Å": 1.68}}, "share_of_the_face_hidden_from_above": 0.74, "widest_opening_from_above_Å": 4.0, "widest_opening_with_one_missing_Å": 6.1, "face's_protons_left_in_the_cell": {"O–H": 3}, "energy_of_adding_the_first_eV": {"r²SCAN+rVV10": -1.47, "rev-vdW-DF2": -1.4, "optB88-vdW": -1.56, "HSE06-D3(BJ)": -1.49, "ωB97M-V": -1.41, "spread": "0.16 eV (11%)"}, "loss_by_heat": {"equation": "C₄H₁₂NOSi* + H* → C₄H₁₃NOSi", "doubts": ["Some of these results are doubtful; see the notes after them."], "reaction_energy_with_the_by_product_in_the_gas_eV": {"r²SCAN+rVV10": 2.52, "rev-vdW-DF2": 2.26, "optB88-vdW": 2.59, "HSE06-D3(BJ)": 2.54, "ωB97M-V": 2.56, "spread": "0.33 eV (13%)"}, "vibrations": "calculated", "log10_rate_per_molecule_per_second": {"r²SCAN+rVV10": [-11.2, -6.6, -3.4], "rev-vdW-DF2": [-9.2, -4.9, -2.0], "optB88-vdW": [-10.5, -5.7, -2.6], "HSE06-D3(BJ)": [-10.9, -6.3, -3.2], "ωB97M-V": [-10.9, -6.3, -3.2], "spread": [2.0, 1.7, 1.4]}, "notes_on_the_results": {"doubts": ["Another proposed path, which might be lower, came to nothing in DFT.", "A path with a saddle 0.22 eV lower was passed over, for its poorer product or its other stages.", "The layer is crowded, in that its weakest molecule gains 0.5 eV less than a lone one in r²SCAN+rVV10. Any one molecule's loss can relieve that, so a fast loss may only thin the layer."]}}, "loss_by_H₂O": {"equation": "C₄H₁₂NSi* + H₂O → C₄H₁₃NOSi + H*", "doubts": ["Some of these results are doubtful; see the notes after them."], "reaction_energy_with_the_by_product_in_the_gas_eV": {"r²SCAN+rVV10": 0.35, "rev-vdW-DF2": 0.25, "optB88-vdW": 0.52, "HSE06-D3(BJ)": 0.47, "ωB97M-V": 0.52, "spread": "0.27 eV (77%)"}, "vibrations": "calculated", "log10_rate_per_molecule_per_second": {"r²SCAN+rVV10": [-10.5, -8.3, -6.8], "rev-vdW-DF2": [-10.3, -8.2, -6.7], "optB88-vdW": [-10.3, -8.2, -6.7], "HSE06-D3(BJ)": [-11.8, -9.4, -7.7], "ωB97M-V": [-11.7, -9.3, -7.7], "spread": [1.5, 1.2, 1.0]}, "notes_on_the_results": {"doubts": ["The layer is crowded, in that its weakest molecule gains 0.5 eV less than a lone one in r²SCAN+rVV10. Any one molecule's loss can relieve that, so a fast loss may only thin the layer."]}}}}, "precursor_on_a_full_layer": {"oxidised Mo": {"note": "These take the layer as given, though r²SCAN+rVV10 doesn't show it to stay at 150 or 250 or 350 °C.", "cell": "1.46 nm², with 156 atoms in the slab and its layer, 1×1 k-points and a cutoff of 540 eV", "doubts": ["Some of these results are doubtful; see the notes after them."], "not_searched": ["The clean face's reaction HfCl₄ → HfCl₃* + Cl* wasn't searched here."], "whole_molecule": {"held_by": "bonding of its Hf to the face's O and hydrogen bonding of its Cl to the face's H", "shortest_distances_Å": {"its Cl to the face's H": 2.1, "its Hf to the face's O": 2.22}, "height_of_its_Hf_above_the_undisturbed_layer's_highest_heavy_atom_Å": -1.6, "bader_charge_of_the_bound_molecule_e": -0.06, "binding_energy_eV": {"r²SCAN+rVV10": -1.15, "rev-vdW-DF2": -0.88, "optB88-vdW": -1.2, "HSE06-D3(BJ)": -0.92, "spread": "0.32 eV (28%)"}, "vibrations": "estimated", "desorption": {"log10_prefactor_per_second_at_250_C": 17.8, "log10_rate_constant_per_second": {"r²SCAN+rVV10": [4.1, 6.8, 8.5], "rev-vdW-DF2": [7.3, 9.3, 10.7], "optB88-vdW": [3.6, 6.3, 8.1], "HSE06-D3(BJ)": [6.8, 9.0, 10.4], "spread": [3.7, 3.0, 2.6]}}}, "other_reactions": [{"equation": "O–[C₄H₁₂NSi]* + HfCl₄ → O–HfCl₃* + [C₄H₁₂NSi]Cl, where the inhibitor's group is in square brackets", "doubts": ["Some of these results are doubtful; see the notes after them."], "r²SCAN+rVV10": {"reaction_energy_with_the_by_product_in_the_gas_eV": 0.34}, "notes_on_the_results": {"doubts": ["Its saddle wasn't followed down to the reactants and the products."]}}], "notes_on_the_results": {"doubts": ["D3's coefficients for Mo switch near these structures, by a step of about 0.17 eV for each such atom, so HSE06-D3(BJ)'s values are less sure."]}}, "SiO₂": {"cell": "1.45 nm², with 152 atoms in the slab and its layer, 1×1 k-points and a cutoff of 540 eV", "whole_molecule": {"held_by": "bonding of its Hf to the face's O, bonding of its Hf to an inhibitor's N and hydrogen bonding of its Cl to the face's H", "shortest_distances_Å": {"its Cl to the face's H": 2.38, "its Hf to an inhibitor's N": 2.51, "its Hf to the face's O": 2.29}, "height_of_its_Hf_above_the_undisturbed_layer's_highest_heavy_atom_Å": -0.4, "bader_charge_of_the_bound_molecule_e": -0.09, "binding_energy_eV": {"r²SCAN+rVV10": -1.1, "rev-vdW-DF2": -0.74, "optB88-vdW": -1.0, "HSE06-D3(BJ)": -1.06, "ωB97M-V": -1.35, "spread": "0.61 eV (55%)"}, "vibrations": "estimated", "desorption": {"log10_prefactor_per_second_at_250_C": 17.4, "log10_rate_constant_per_second": {"r²SCAN+rVV10": [4.7, 7.1, 8.8], "rev-vdW-DF2": [8.9, 10.5, 11.6], "optB88-vdW": [5.8, 8.1, 9.6], "HSE06-D3(BJ)": [5.1, 7.4, 9.0], "ωB97M-V": [1.6, 4.7, 6.7], "spread": [7.3, 5.8, 4.9]}}}}}, "precursor_on_a_layer_with_one_molecule_missing": {"oxidised Mo": {"note": "These take the layer as given, though r²SCAN+rVV10 doesn't show it to stay at 150 or 250 or 350 °C.", "cell": "1.46 nm², with 139 atoms in the slab and its layer, 1×1 k-points and a cutoff of 540 eV", "doubts": ["Some of these results are doubtful; see the notes after them."], "not_searched": ["The clean face's reaction HfCl₄ → HfCl₃* + Cl* wasn't searched here."], "whole_molecule": {"held_by": "bonding of its Hf to the face's O", "shortest_distances_Å": {"its Hf to the face's O": 2.2}, "height_of_its_Hf_above_the_undisturbed_layer's_highest_heavy_atom_Å": -0.7, "bader_charge_of_the_bound_molecule_e": -0.04, "binding_energy_eV": {"r²SCAN+rVV10": -1.18, "rev-vdW-DF2": -1.0, "optB88-vdW": -1.27, "HSE06-D3(BJ)": -1.17, "spread": "0.27 eV (23%)"}, "vibrations": "estimated", "desorption": {"log10_prefactor_per_second_at_250_C": 17.8, "log10_rate_constant_per_second": {"r²SCAN+rVV10": [3.5, 6.2, 8.1], "rev-vdW-DF2": [5.6, 8.0, 9.6], "optB88-vdW": [2.5, 5.5, 7.4], "HSE06-D3(BJ)": [3.6, 6.4, 8.2], "spread": [3.1, 2.5, 2.2]}}}, "fastest_reaction_by_r²SCAN+rVV10_at_250_C": {"equation": "O–H* + HfCl₄ → O–HfCl₃* + HCl", "doubts": ["Some of these results are doubtful; see the notes after them."], "sort": "exchange of its Cl with the face's O–H", "lengths_at_its_top_Å": {"O–H, parting": 1.32, "H–Cl, forming": 1.47, "Hf–O, forming": 2.23}, "reaction_energy_with_the_by_product_in_the_gas_eV": {"r²SCAN+rVV10": -0.37, "rev-vdW-DF2": -0.31, "optB88-vdW": -0.44, "HSE06-D3(BJ)": -0.36, "spread": "0.13 eV (35%)"}, "desorption_barrier_of_the_by_product_eV": {"r²SCAN+rVV10": 0.41, "rev-vdW-DF2": 0.3, "optB88-vdW": 0.38, "HSE06-D3(BJ)": 0.34, "spread": "0.11 eV (27%)"}, "vibrations": "calculated and from the clean face and estimated", "log10_prefactor_per_second_at_250_C": 13.1, "notes_on_the_results": {"doubts": ["Its saddle wasn't followed down to the reactants and the products."]}}, "notes_on_the_results": {"doubts": ["D3's coefficients for Mo switch near these structures, by a step of about 0.17 eV for each such atom, so HSE06-D3(BJ)'s values are less sure."]}}, "SiO₂": {"cell": "1.45 nm², with 135 atoms in the slab and its layer, 1×1 k-points and a cutoff of 540 eV", "whole_molecule": {"held_by": "bonding of its Hf to the face's O, bonding of its Hf to an inhibitor's N and hydrogen bonding of its Cl to the face's H", "shortest_distances_Å": {"its Cl to the face's H": 2.46, "its Hf to an inhibitor's N": 2.49, "its Hf to the face's O": 2.26}, "height_of_its_Hf_above_the_undisturbed_layer's_highest_heavy_atom_Å": -0.7, "bader_charge_of_the_bound_molecule_e": -0.1, "binding_energy_eV": {"r²SCAN+rVV10": -1.16, "rev-vdW-DF2": -0.82, "optB88-vdW": -1.07, "HSE06-D3(BJ)": -1.2, "ωB97M-V": -1.4, "spread": "0.58 eV (50%)"}, "vibrations": "estimated", "desorption": {"log10_prefactor_per_second_at_250_C": 18.0, "log10_rate_constant_per_second": {"r²SCAN+rVV10": [4.1, 6.8, 8.5], "rev-vdW-DF2": [8.1, 10.0, 11.3], "optB88-vdW": [5.1, 7.6, 9.2], "HSE06-D3(BJ)": [3.6, 6.4, 8.2], "ωB97M-V": [1.2, 4.4, 6.6], "spread": [6.9, 5.6, 4.7]}}}, "fastest_reaction_by_r²SCAN+rVV10_at_250_C": {"equation": "O–H* + HfCl₄ → O–HfCl₃* + HCl", "doubts": ["Some of these results are doubtful; see the notes after them."], "sort": "exchange of its Cl with the face's O–H", "lengths_at_its_top_Å": {"O–H, parting": 2.2, "H–Cl, forming": 1.32, "Hf–O, forming": 2.01}, "reaction_energy_with_the_by_product_in_the_gas_eV": {"r²SCAN+rVV10": -0.53, "rev-vdW-DF2": -0.35, "optB88-vdW": -0.58, "HSE06-D3(BJ)": -0.57, "ωB97M-V": -0.74, "spread": "0.39 eV (74%)"}, "vibrations": "from the clean face and estimated", "log10_prefactor_per_second_at_250_C": 13.1, "notes_on_the_results": {"doubts": ["Its saddle is so flat that the precursor's and the reacting atoms' vibrations show no unstable mode, so it may be only a shoulder.", "In the learned potential its products didn't keep the equation's bonds while they lay together on the surface, so only their energy apart is given.", "The search met a form of the layer that lies 0.30 eV below the one that it was given, and its energies count from that."]}}, "other_reactions": [{"equation": "O–[C₄H₁₂NSi]* + HfCl₄ → O–HfCl₃* + [C₄H₁₂NSi]Cl, where the inhibitor's group is in square brackets", "r²SCAN+rVV10": {"reaction_energy_with_the_by_product_in_the_gas_eV": 0.0}, "notes_on_the_results": {"doubts": ["The search met a form of the layer that lies 0.30 eV below the one that it was given, and its energies count from that."]}}], "notes_on_the_results": {"doubts": ["The search met a form of the layer that lies 0.30 eV below the one that it was given, and its energies count from that."]}}}, "comparison": {"about": "These are calculated steps on ideal slabs, and no forecast of whether or where a film grows, even where the methods agree. A rule that we built on such steps called 22 of 50 published cases of selective deposition rightly (44%), where always saying “no selectivity” gets 25. What follows comes from the same states as the rates above. The precursor's uptake is how often an empty site gains it for at least a second. Where the bound molecule stays that long, every collision is assumed to count, less any that a calculated saddle before that state turns back. Otherwise it's the collisions times the chance of its likeliest reaction that leaves its central atom there. It has a range where a product can fall back or carry that atom off, or where the whole molecule, if it ignored its neighbours, would fill most sites but leaves within a second, as the further step that uses that state up takes a second or no time. Where r²SCAN+rVV10 has a by-product leave within that second, its calculated exit is the further step, and gives no range. By our own criterion the inhibitor stays where a lone molecule takes the layer's form within 100 s at 100 Pa, and then can't return to the gas within a second. A form that loses an H to a metal, or an acidic one to a bare metallic nitride's N or a metal's adsorbed O (whose hop to the metal is assumed), stays instead unless it's over 0.2 eV uphill in free energy, with that H adsorbed or gone as H₂ at 0.1 Pa, and always where we lack the H's energy. The layer is then taken to be complete, unless heat removes one of its molecules, or takes one over the top of a scission on a metal (other than a β hydrogen's), within a second, which may only thin it, and the precursor then has no rate. Nor has it where a form that wouldn't last crosses such a top, or loses one of two fragments other than H, sooner than it returns to the gas. Otherwise, where no form stays the surface is taken to be clean, though a few molecules may still break there, and where only another form does, whose layer wasn't calculated, the precursor has no rate. A layer is full by our own cut-off on what a further molecule gains, and a missing molecule's site is as it was before the inhibitor came. Further bonds, cross-links and reactions of a molecule's leftover ligands are left out, and only a few sorts of loss were searched. A form that has given off a by-product is assumed not to return, though on a hydroxylated oxide it might, by taking a neighbouring OH's proton.", "the_inhibitor's_fate": {"SiO₂": {"r²SCAN+rVV10": ["stays", "stays", "stays"], "rev-vdW-DF2": ["stays", "stays", "stays"], "optB88-vdW": ["stays", "stays", "stays"], "HSE06-D3(BJ)": ["stays", "stays", "stays"], "ωB97M-V": ["stays", "stays", "stays"]}}, "log10_of_the_precursor's_uptake_on_oxidised Mo_over_that_on_SiO₂": {"without the inhibitor": {"r²SCAN+rVV10": [0.0, -0.1, -0.2], "rev-vdW-DF2": [-0.1, 0.0, 0.2], "optB88-vdW": [0.0, 0.0, -0.1], "HSE06-D3(BJ)": [-0.2, -0.4, -0.7], "ωB97M-V": [-0.2, -0.6, -1.1], "spread": [0.2, 0.6, 1.3]}}, "at_250_C": {"the inhibitor": "By r²SCAN+rVV10, on oxidised Mo the inhibitor has no known fate, and on SiO₂ it stays. On SiO₂ one more molecule would still lower the free energy, by up to 0.5 eV, so a real layer may be denser, and may block better. On SiO₂ each of its molecules keeps a reactive group on its Si, whose further reactions are left out.", "without the inhibitor": "By r²SCAN+rVV10, on oxidised Mo the precursor is taken up by reacting (O–H* + HfCl₄ → O–HfCl₃* + HCl), at about 10^4 s⁻¹. On SiO₂ the precursor is taken up by reacting (O–H* + HfCl₄ → O–HfCl₃* + HCl), at about 10^4 s⁻¹. Its calculated uptake is within tenfold on the two by all 5 methods. It's over 1 s⁻¹ on both by all 5 methods."}}, "run_times": {"about": "Measured hours of all the calculations that this pair draws on, most of which other records share. A card is a GPU.", "programs": ["dft", "dft", "PET-MAD-S 1.6.0", "dft-python", "simple-dftd3 1.7"], "r²SCAN+rVV10": {"core_hours": 1746.48}, "rev-vdW-DF2": {"core_hours": 62.78}, "optB88-vdW": {"core_hours": 76.73}, "HSE06-D3(BJ)": {"core_hours": 225.51, "card_hours": 0.23}, "ωB97M-V": {"core_hours": 60.97, "card_hours": 0.44}, "searches, and other runs": {"core_hours": 683.25, "card_hours": 0.34}}}